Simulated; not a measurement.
{"formula": "MgRuO4", "space_group": "P2/c", "property": "electric field gradients and quadrupole couplings", "method": {"name": "r²SCAN", "program": "dft", "known_error": "In our tests on 74 crystals, none a known magnet or with a U, 83 quadrupole couplings lay typically 10% from the measured ones, but small ones can be far off, and in four salts with nearly degenerate d orbitals Fe's Mössbauer splittings were mostly 1.6 to 3 times too large."}, "notes": ["The gradients are for atoms at rest. Vzz is the tensor's principal value of largest size. A coupling is the size of eQVzz/h, for the isotope's tabulated quadrupole moment Q (Stone, IAEA, INDC(NDS)-0833, 2021). A site's number counts its element's sites in the structure's order.", "The remaining notes are on the crystal's structure and ground state.", "r²SCAN can choose the wrong magnetic order, or give one to a crystal that really has none."], "caution": "Some of these results are doubtful; see the notes after them.", "values": {"sites": {"Mg": {"Vzz_1e21_V_per_m2": 0.72, "asymmetry": 0.67, "isotope": "25Mg", "quadrupole_coupling_size_MHz": 3.48, "highest_NQR_line_MHz": 0.972}, "Ru": {"Vzz_1e21_V_per_m2": -10.9, "asymmetry": 0.89, "isotope": "101Ru", "quadrupole_coupling_size_MHz": 121, "highest_NQR_line_MHz": 32.7}, "O1": {"Vzz_1e21_V_per_m2": 7.58, "asymmetry": 0.63, "isotope": "17O", "quadrupole_coupling_size_MHz": 4.69, "highest_NQR_line_MHz": 1.32}, "O2": {"Vzz_1e21_V_per_m2": -5.91, "asymmetry": 0.85, "isotope": "17O", "quadrupole_coupling_size_MHz": 3.66, "highest_NQR_line_MHz": 0.991}}}, "structure": {"cell": {"a": 4.637, "b": 5.502, "c": 5.048, "beta": 92.88}, "sites": [["Mg", "2e", 0, 0.1655, 0.25], ["Ru", "2f", 0.5, 0.6623, 0.25], ["O", "4g", 0.236, 0.1328, 0.6066], ["O", "4g", 0.2881, 0.3834, 0.0701]], "relaxed_in": "r²SCAN", "starting_structure": "a calculated one from the Open Quantum Materials Database"}, "ground_state": {"method": "r²SCAN", "program": "dft", "energy_above_hull_meV_per_atom": 43, "magnetic_order": "antiferromagnetic"}, "notes_on_the_results": {"notes": ["The gradients are those of the magnetic state, whose order, uneven filling of the orbitals or slight distortion can give a site a gradient or an asymmetry that the structure's symmetry forbids. Where it makes a site's atoms differ, the largest is given. Vzz runs from −0.54 to +0.72 at Mg, from −4.86 to +7.58 at O1 and from −5.91 to −5.57 at O2. An NQR line leaves out the hyperfine field of that order, which would split it.", "Where the asymmetry is near 1, Vzz's sign and axis say little.", "The remaining notes are on the crystal's structure and ground state.", "In its magnetic order, a distortion shifts atoms by up to 0.07 Å, which is averaged out in the structure that is given.", "Without a U, the gap in r²SCAN of a compound with moments on an open d shell can be several times too narrow.", "The ground state leaves out spin–orbit coupling, which is strong on Ru, and can change or remove the moments, and with them the order and any gap."]}, "run_times": {"this_property": ["r²SCAN single point with electric field gradients (48 atoms, 80 k-points, spin-polarised): 89 s on 16 vCPUs (AMD EPYC)."]}}